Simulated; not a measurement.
{"formula": "HPOF2", "space_group": "Pbca", "property": "Bader charges", "method": {"name": "r²SCAN+rVV10, with Bader's analysis of the density", "program": "our DFT code", "known_error": "In our tests on over 100 crystals, our DFT code's and VASP's mean charges of an element differed by 0.01 e in the median, and by about 0.3 e at most, in perchlorates, where our DFT code's match a calculation with all the electrons."}, "notes": ["A Bader charge is not an oxidation state: in a salt it's usually smaller, and in an alloy it also counts how the atoms share the space.", "Our own script averages the atoms' charges, and gives any maximum of the density on a bond between two like atoms of a non-metal or metalloid to those atoms.", "The remaining notes are on the crystal's structure and ground state.", "In a crystal of molecules, the gap in r²SCAN+rVV10 was typically 35 to 45% narrower than by G₀W₀ in our tests."], "values": {"mean_charges_e": {"H": -0.49, "P": 3.64, "O": -1.51, "F": -0.83}, "mean_basin_volumes_Å3": {"H": 7.8, "P": 3.8, "O": 17.7, "F": 16.1}}, "structure": {"cell": {"a": 5.882, "b": 6.232, "c": 14.02}, "sites": [["H", "8c", 0.0764, 0.1529, 0.1837], ["P", "8c", 0.0587, 0.6864, 0.8536], ["O", "8c", 0.2281, 0.5812, 0.7936], ["F", "8c", 0.1108, 0.026, 0.601], ["F", "8c", 0.1582, 0.7155, 0.4461]], "relaxed_in": "r²SCAN+rVV10", "starting_structure": "a calculated one from the Materials Project"}, "ground_state": {"method": "r²SCAN+rVV10", "program": "our DFT code", "energy_above_hull_meV_per_atom": 26, "magnetic_order": "none"}, "notes_on_the_results": {"notes": ["The basins leave out 4% of the cell, where the density is under 0.001 electrons per bohr³."]}, "run_times": {"this_property": ["Our DFT code, r²SCAN+rVV10 single point with Bader charges (40 atoms, 80 k-points): 18 s on 16 vCPUs (AMD EPYC)."]}}